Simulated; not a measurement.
{"material": "HfO2 with Sr on 6.25% of the cation sites and compensating vacancies on 3.12% of the O sites, as a (001) film at +2% biaxial strain", "series": ["HfO2 with n Sr on cation sites and n anion vacancies, in a cell of 32 formula units, as a (001) film at +2% strain: the number n changes", "Fluorite oxides with 2 Sr on cation sites and 2 anion vacancies, in a cell of 32 formula units, as a (001) film at +2% strain: the host changes", "HfO2 with 2 Sr on cation sites and 2 anion vacancies, in a cell of 32 formula units, as a (001) film: the strain changes", "HfO2 with 2 X on cation sites and 2 anion vacancies, in a cell of 32 formula units, as a (001) film at +2% strain: the element X changes"], "method": "Plane-wave PAW DFT in our DFT code, with static nuclei, in a neutral periodic cell of 32 formula units, Hf30Sr2O62. Structures were searched with the learned potential PET-MAD, which also proposed the steps, and relaxed on r²SCAN+rVV10's forces at the k-point (¼, ¼, ¼). Values in r²SCAN, PBEsol and LDA are each relaxed again in that functional, on its own lattice, and HSE06's are single points on the r²SCAN+rVV10 structures. Energies, gaps and charges are taken on four k-points that include Γ, after a search for lower electronic states, which also tries spin in the main method, and in the others if the gap is narrow. A gap is between the last filled and the first empty level there, a defect's included. The smooth cutoff is centred at 570 eV, or 510 eV in HSE06. The film is a bulk cell with no surfaces, whose plane is held at this strain from the same composition's stress-free polar phase (positive is tensile). It can stretch and shear out of that plane. The polar phase's long axis is a, its polar and spacer layers alternate along b, and its polar axis is c. Space groups are those of the pure oxides. The starting state was tested for a plateau by relaxing its atoms further, towards 0.001 eV/Å, and then its cell if they moved, and any fall of over 0.5 meV per formula unit was kept. The reversed states and any minimum on a route weren't tested so. The cations are in one fixed quasi-random arrangement. Coordinations are Hoppe's effective ones, with their weighted bond lengths. The dopants' and vacancies' sites aren't searched again in the reversed state, so it can differ in energy. Uniform reversal is a climbing elastic band on which the rows of anions along c are held in step, as is the ions' net shift along a and b. The atoms are otherwise free. A barrier is its top over the starting state. That top wasn't tested for a second unstable direction, so a lower way may lie beside it. The polarisation is half the charge that a reversal moves along c, by Berry phases. Those phases, and the images' and the reversed state's energies, are at (¼, ¼, ¼). The steepest slope is the field along c at which the band's own path would run downhill throughout. Nothing is relaxed in a field, so it only estimates the intrinsic coercive field. Real films switch by nuclei and moving walls, at lower fields. The free path holds no atoms, and its barrier depends on the cell's size. It was searched with PET-MAD, on which its way between the saddles rests. The other methods have only the saddle that is highest in the main one.", "known_errors": ["The checks against measurements give mean differences, for r²SCAN+rVV10 unless another method is named. Our marks were set beforehand. A value's is in brackets, and changes between compositions or stresses have to be within 50% of their size, with 80% going the right way.", "The polarisation by the tetragonal route, against spontaneous ones inferred from Y-doped HfO2 films: 12% off on 3 values (mark 20%). This met our marks.", "That polarisation, against √3 times the remanent one of (111) HfO2 films with Ce, Y or Zr: 2.1 times as large on 5 values (mark 20%); the changes are 46% off; 2 of 2 go the right way. This missed our marks. A remanent value counts only the part of a film that is polar and switches.", "The steepest slope of a uniform reversal's energy against its polarisation, on the route where it's least, against the coercive fields along c of (111) HfO2 films with Ce, Y or Zr: 7.7 times as large on 5 values (mark 50%). This missed our marks. Films switch by nuclei and moving walls.", "Barriers have no measured values. Other dopants weren't checked, nor the effects of vacancies or strain.", "VASP's r²SCAN+rVV10 differs by 4% on 22 barriers (of 74 meV per formula unit on average).", "In undoped crystals, on 24 barriers (of 106 meV per formula unit on average), the differences from the RPA are 5% for r²SCAN+rVV10, 7% for r²SCAN, 5% for PBEsol, 9% for LDA and 12% for HSE06.", "The free path is searched twice, the second time harder, and the lower sound one is kept. ", "Our DFT code warns that the Berry phases' mesh is coarse, but 2×2×4 k-points changed 15 polarisations by 0.3% at most.", "Another quasi-random arrangement of the dopants changed 48 uniform barriers by 11% on average, and 37 meV per formula unit at most."], "doubts": ["Some of these results are doubtful; see the notes after them."], "starting_state": {"r²SCAN+rVV10": {"a_b_c_A": [5.363, 5.122, 5.036], "volume_per_cation_site_A3": 34.58, "by_element": {"Sr": {"coordination": 6.2, "bond_A": 2.465, "bader_charge_e": 1.6}, "Hf": {"coordination": 6.4, "bond_A": 2.134, "bader_charge_e": 2.72}, "O": {"coordination": 3.2, "bond_A": 2.138, "bader_charge_e": -1.37}}, "mean_anion_shifts_from_fluorite_A": {"tetragonal_along_a": 0.367, "polar_along_c": 0.254, "antipolar_along_c": 0.266}, "mean_stress_in_the_plane_GPa": 7.6}, "gap_eV": {"r²SCAN+rVV10": 4.0, "HSE06": 5.11}}, "uniform_reversal": {"by the tetragonal structure": {"motion": "The threefold oxygens go back through their fluorite sites, and the same layers end polar.", "no_band_to_a_reversed_state": "In r²SCAN+rVV10 the reversed state relaxed to a structure nearer to the tetragonal phase. It ended 0.35 Å rms from the pure tetragonal phase, with 1 atom over 0.7 Å from its sites, and 45% of the way to the monoclinic phase.", "r²SCAN+rVV10": {"tetragonal_minimum": "a distorted one, in which only 22% of the Hf and Zr that could have eight bonds keep them", "anions'_mean_travel_against_the_cations_A": 0.212, "effective_charge_of_an_anion_over_that_travel_e": -1.88, "images": {"charge_switched_uC_per_cm2": [0.0, 4.6, 10.8, 18.7, 29.2, 32.7, 35.7], "energy_meV_per_formula_unit": [0.0, 5.9, 16.1, 26.7, 31.4, 29.6, 26.4], "largest_force_left_eV_per_A": 0.04}}, "top": {"r²SCAN+rVV10": {"a_b_c_A": [5.363, 5.122, 5.057], "angles_deg": [90.9, 91.8, 90.0], "volume_per_cation_site_A3": 34.7, "by_element": {"Sr": {"coordination": 7.1, "bond_A": 2.508, "bader_charge_e": 1.6}, "Hf": {"coordination": 6.0, "bond_A": 2.117, "bader_charge_e": 2.72}, "O": {"coordination": 3.0, "bond_A": 2.123, "bader_charge_e": -1.37}}, "mean_anion_shifts_from_fluorite_A": {"tetragonal_along_a": 0.346, "polar_along_c": 0.082, "antipolar_along_c": 0.124}, "mean_stress_in_the_plane_GPa": 5.9}, "gap_eV": {"r²SCAN+rVV10": 4.54, "HSE06": 5.69}}}, "with the layers changing roles": {"motion": "The spacer layers turn polar as the polar ones turn into spacers. Halfway is the Pbcn structure, or the tetragonal one where the antipolar shift vanishes.", "no_band_to_a_reversed_state": "In r²SCAN+rVV10 the reversed state relaxed to a structure nearer to the monoclinic phase. It ended 0.21 Å rms from the pure monoclinic phase, with 0 atoms over 0.7 Å from its sites, and 26% of the way to the Pbcn phase."}, "across the cation planes": {"motion": "The threefold oxygens go on through a plane of cations, by the Pbcm structure. That moves charge the opposite way to the other two routes.", "barrier_meV_per_formula_unit": {"r²SCAN+rVV10": 147.1, "r²SCAN": 161.4, "PBEsol": 146.1, "LDA": 138.8, "HSE06": 174.8}, "polarisation_uC_per_cm2": {"r²SCAN+rVV10": 66.2, "r²SCAN": 68.4, "PBEsol": 66.1, "LDA": 64.3}, "steepest_slope_as_a_field_there_and_back_MV_per_cm": {"r²SCAN+rVV10": [17.3, 17.4], "r²SCAN": [18.4, 18.4], "PBEsol": [17.5, 17.5], "LDA": [17.6, 17.6]}, "reversed_state's_energy_meV_per_formula_unit": {"r²SCAN+rVV10": 0.0, "r²SCAN": 0.0, "PBEsol": 0.0, "LDA": 0.0}, "r²SCAN+rVV10": {"anions'_mean_travel_against_the_cations_A": 0.71, "effective_charge_of_an_anion_over_that_travel_e": -2.08, "images": {"charge_switched_uC_per_cm2": [0.0, 7.2, 16.5, 29.3, 46.5, 66.1, 85.7, 102.9, 115.7, 125.1, 132.3], "energy_meV_per_formula_unit": [0.0, 7.9, 38.0, 84.1, 129.2, 147.1, 129.2, 84.3, 38.2, 7.8, 0.0], "largest_force_left_eV_per_A": 0.03}}, "top": {"r²SCAN+rVV10": {"a_b_c_A": [5.363, 5.122, 4.91], "angles_deg": [90.0, 89.7, 90.0], "volume_per_cation_site_A3": 33.72, "by_element": {"Sr": {"coordination": 6.6, "bond_A": 2.503, "bader_charge_e": 1.6}, "Hf": {"coordination": 6.3, "bond_A": 2.135, "bader_charge_e": 2.71}, "O": {"coordination": 3.1, "bond_A": 2.132, "bader_charge_e": -1.36}}, "mean_anion_shifts_from_fluorite_A": {"tetragonal_along_a": 0.337, "polar_along_c": 0.594, "antipolar_along_c": 0.594}, "mean_stress_in_the_plane_GPa": 8.2}, "gap_eV": {"r²SCAN+rVV10": 3.83, "HSE06": 4.95}}}}, "lowest_free_path_found": {"search": "PET-MAD relaxed 2 paths, towards 1 reversed state. The one that was kept, by its r²SCAN+rVV10 top, began as the route across the cation planes, taken by single rows of oxygen. It has 9 high summits in PET-MAD, of which r²SCAN+rVV10 refined 1.", "barrier_meV_per_formula_unit": {"r²SCAN+rVV10": 29.7, "r²SCAN": 29.5, "PBEsol": 25.7, "LDA": 27.5, "HSE06": 29.5}, "PET-MAD": {"deepest_well_on_the_way_under_both_polar_states_meV_per_formula_unit": 34}, "r²SCAN+rVV10": {"barrier_eV_per_cell": 0.95, "barrier_over_the_lowest_uniform_one": 0.2, "rows_of_oxygen_at_the_top": {"under a fifth of the way": 0, "on their way": 3, "over four fifths of the way": 5}}, "top": {"r²SCAN+rVV10": {"a_b_c_A": [5.363, 5.122, 5.054], "angles_deg": [87.2, 89.6, 90.0], "volume_per_cation_site_A3": 34.66, "by_element": {"Sr": {"coordination": 6.3, "bond_A": 2.484, "bader_charge_e": 1.61}, "Hf": {"coordination": 6.4, "bond_A": 2.136, "bader_charge_e": 2.72}, "O": {"coordination": 3.2, "bond_A": 2.138, "bader_charge_e": -1.37}}, "mean_anion_shifts_from_fluorite_A": {"tetragonal_along_a": 0.265, "polar_along_c": 0.85, "antipolar_along_c": 0.847}, "mean_stress_in_the_plane_GPa": 8.2}, "gap_eV": {"r²SCAN+rVV10": 4.37, "HSE06": 5.49}}}, "changes": {"from": "HfO2 with Sr on 6.25% of the cation sites and compensating vacancies on 3.12% of the O sites, as a (001) film at 0% biaxial strain", "the barrier to uniform reversal across the cation planes, in meV per formula unit": {"r²SCAN+rVV10": 1.6, "r²SCAN": 6.8, "PBEsol": 1.0, "LDA": -5.7, "HSE06": 7.8, "methods_agree_on_the_sign": "no"}, "the barrier on the lowest free path found, in meV per formula unit": {"r²SCAN+rVV10": 0.1, "r²SCAN": 0.6, "PBEsol": -1.1, "LDA": -1.5, "HSE06": -0.5, "methods_agree_on_the_sign": "too close to tell"}, "the polarisation that reverses across the cation planes, in μC/cm²": {"r²SCAN+rVV10": 3.0, "r²SCAN": 4.0, "PBEsol": 2.8, "LDA": 1.3, "methods_agree_on_the_sign": "yes"}}, "r²SCAN+rVV10_structure_at_the_top_across_the_cation_planes": {"cell_A": [[10.726, 0.0, 0.0], [0.0, 10.244, 0.0], [0.054, -0.004, 9.82]], "fractional_positions": {"Sr": "0.0003 0.9932 0.9827; 0.2493 0.4932 0.2208", "Hf": "0.0171 0.0039 0.4784; 0.9822 0.2449 0.2414; 0.9813 0.2410 0.7234; 0.0125 0.5212 0.9705; 0.0235 0.5020 0.4707; 0.9951 0.7370 0.2371; 0.9846 0.7336 0.7085; 0.2372 0.0212 0.2329; 0.2263 0.0019 0.7328; 0.2546 0.2371 0.9664; 0.2652 0.2336 0.4951; 0.2326 0.5038 0.7252; 0.2676 0.7450 0.9625; 0.2685 0.7410 0.4803; 0.5111 0.0165 0.9763; 0.5243 0.0053 0.4749; 0.4946 0.2442 0.2295; 0.4889 0.2292 0.7196; 0.5096 0.5193 0.9873; 0.5124 0.5143 0.4718; 0.4843 0.7474 0.2331; 0.4821 0.7470 0.7267; 0.7401 0.0193 0.2161; 0.7373 0.0142 0.7317; 0.7654 0.2474 0.9706; 0.7676 0.2471 0.4771; 0.7387 0.5165 0.2272; 0.7254 0.5052 0.7285; 0.7552 0.7442 0.9742; 0.7608 0.7293 0.4841", "O": "0.1357 0.1729 0.1108; 0.1302 0.1543 0.3567; 0.1206 0.1399 0.6028; 0.1241 0.1563 0.8433; 0.0398 0.4279 0.2520; 0.1931 0.4145 0.4840; 0.0537 0.4237 0.7149; 0.1858 0.4230 0.9522; 0.1140 0.6727 0.0928; 0.1257 0.6563 0.3603; 0.1292 0.6398 0.6007; 0.1195 0.6544 0.8469; 0.0639 0.9229 0.2511; 0.1960 0.9236 0.4886; 0.0566 0.9146 0.7194; 0.2099 0.9279 0.9514; 0.3759 0.1063 0.1029; 0.3743 0.1126 0.3505; 0.3810 0.0955 0.6002; 0.3781 0.1127 0.8508; 0.4290 0.3371 0.4285; 0.3117 0.3212 0.7066; 0.4121 0.3476 0.0451; 0.3858 0.6343 0.0961; 0.3887 0.6189 0.3562; 0.3752 0.5960 0.6024; 0.3726 0.5941 0.8519; 0.3164 0.8443 0.2406; 0.4469 0.8280 0.4916; 0.3031 0.8179 0.7248; 0.4471 0.8350 0.9481; 0.6238 0.1563 0.1026; 0.6296 0.1502 0.3519; 0.6269 0.1471 0.5986; 0.6183 0.1517 0.8532; 0.5599 0.4336 0.2271; 0.6858 0.4246 0.4873; 0.5516 0.4140 0.7268; 0.6839 0.4272 0.9686; 0.6260 0.6563 0.1010; 0.6315 0.6517 0.3504; 0.6228 0.6473 0.6050; 0.6201 0.6502 0.8517; 0.5659 0.9272 0.2346; 0.6981 0.9140 0.4766; 0.5638 0.9246 0.7164; 0.6899 0.9337 0.9762; 0.8640 0.1344 0.1075; 0.8770 0.0940 0.3516; 0.8746 0.0960 0.6011; 0.8610 0.1190 0.8473; 0.8026 0.3351 0.2558; 0.9468 0.3178 0.4786; 0.8029 0.3280 0.7114; 0.9333 0.3442 0.9626; 0.8739 0.6061 0.1007; 0.8716 0.6128 0.3527; 0.8688 0.5956 0.6034; 0.8754 0.6126 0.8530; 0.8377 0.8476 0.1580; 0.9381 0.8212 0.4969; 0.8208 0.8371 0.7751"}}, "notes_on_the_results": {"doubts": ["In PET-MAD the free path passes through a structure 34 meV per formula unit below both polar states. The barrier that is given counts from the start, and the climb out of that structure is larger."]}, "run_times": ["tighter r²SCAN+rVV10 relaxations of the phases in our DFT code, 5 runs (94 atoms): 66 to 89 s each on 8 vCPUs (AMD EPYC 9755, Intel Xeon).", "one route's r²SCAN+rVV10 relaxations and elastic bands in our DFT code, with starts and steps from PET-MAD, 3 runs (94 atoms): 504 to 1,268 s each on 8 vCPUs (AMD EPYC 9755).", "a search for paths with PET-MAD, and its r²SCAN+rVV10 saddles in our DFT code, 2 runs (94 atoms): 634 to 795 s each on 16 vCPUs (AMD EPYC 9755, Intel Xeon 6975P-C).", "r²SCAN+rVV10 single points in our DFT code, with a search for lower electronic states and Bader charges (94 atoms): 2,471 s on 8 vCPUs (AMD EPYC 9755).", "the phases, bands and saddle relaxed again in r²SCAN, in our DFT code, with steps from PET-MAD (94 atoms): 925 s on 8 vCPUs (AMD EPYC 9755).", "tighter r²SCAN relaxations of the phases in our DFT code (94 atoms): 241 s on 8 vCPUs (AMD EPYC 9755).", "r²SCAN single points in our DFT code, with a search for lower electronic states (94 atoms): 660 s on 8 vCPUs (AMD EPYC 9755).", "the phases, bands and saddle relaxed again in PBEsol, in our DFT code, with steps from PET-MAD (94 atoms): 665 s on 8 vCPUs (AMD EPYC 9755).", "tighter PBEsol relaxations of the phases in our DFT code (94 atoms): 279 s on 8 vCPUs (AMD EPYC 9755).", "PBEsol single points in our DFT code, with a search for lower electronic states (94 atoms): 259 s on 8 vCPUs (AMD EPYC 9755).", "the phases, bands and saddle relaxed again in LDA, in our DFT code, with steps from PET-MAD (94 atoms): 792 s on 8 vCPUs (AMD EPYC 9755).", "tighter LDA relaxations of the phases in our DFT code (94 atoms): 199 s on 8 vCPUs (AMD EPYC 9755).", "LDA single points in our DFT code, with a search for lower electronic states (94 atoms): 182 s on 8 vCPUs (AMD EPYC 9755).", "HSE06 single points in our DFT code, with a search for lower electronic states, 2 runs (94 atoms): 16 to 76 s each on one H100.", "r²SCAN+rVV10 single points in our DFT code, with a search for lower electronic states and Berry phases (94 atoms): 1,466 s on 8 vCPUs (AMD EPYC 9755).", "r²SCAN single points in our DFT code, with a search for lower electronic states and Berry phases (94 atoms): 1,071 s on 8 vCPUs (AMD EPYC 9755).", "PBEsol single points in our DFT code, with a search for lower electronic states and Berry phases (94 atoms): 204 s on 8 vCPUs (AMD EPYC 9755).", "LDA single points in our DFT code, with a search for lower electronic states and Berry phases (94 atoms): 259 s on 8 vCPUs (AMD EPYC 9755)."]}